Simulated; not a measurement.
{"formula": "PtSb2", "space_group": "Pa-3", "property": "relaxed structure and ground state", "method": {"name": "SCAN", "program": "VASP 6.6.1", "in_general": "The crystal is relaxed with density functional theory in VASP, a plane-wave PAW code, using SCAN, a meta-GGA functional, with spin. DFT starts from a learned potential's guess (PET-MAD or PET-OMat) where that lies near the starting structure, and from the starting structure too where the guess goes far. A few collinear magnetic orders are tried wherever a moment survives, and the relaxation keeps the starting symmetry unless such an order lowers it. All this is at 0 K, for perfectly ordered crystals, without zero-point energy, spin–orbit coupling, a Hubbard U or long-range dispersion forces. VASP gives the energies, forces and stresses, and our own optimiser moves the atoms and the cell, with the stress corrected for the finite cutoff."}, "structure": {"cell": {"a": 6.46}, "sites": [["Pt", "4a", 0, 0, 0], ["Sb", "8c", 0.3747, 0.3747, 0.3747]], "relaxed_in": "SCAN", "starting_structure": "a measured one from the Crystallography Open Database", "before_relaxation": {"space_group": "Pa-3", "cell": {"a": 6.442}, "sites": [["Pt", "4a", 0, 0, 0], ["Sb", "8c", 0.3753, 0.3753, 0.3753]]}}, "values": {"volume_Å3_per_atom": 22.46, "density_g_per_cm3": 10.81, "formation_energy_eV_per_atom": -0.625, "band_gap_eV": 0.0, "magnetic_order": "none"}, "measured": ["Measured at an unlisted temperature: a = 6.442 Å (Zeitschrift für anorganische und allgemeine Chemie, 1994; COD 9012348). The relaxed volume is 0.8% larger. In the measured cell, the relaxed fractional coordinates put every atom within 0.01 Å of its measured place."], "notes_on_the_results": {"notes": ["Relaxed PtSb₂: space group Pa-3, 12 atoms in the primitive cell, 22.46 Å³ per atom, 10.81 g/cm³", "Neighbours: Pt has 6 Sb at 2.68 Å [octahedron, angles 85 to 95°]. Sb has 3 Pt at 2.68 Å and 1 Sb at 2.80 Å.", "Formation energy: −0.625 eV per atom, from fcc Pt (space group Fm-3m, ferromagnetic in SCAN, unlike the real metal) and rhombohedral Sb (space group R-3m).", "Magnetism: no moments. No lower state came from starting with parallel spins.", "Band gap (SCAN): none, as the valence and conduction bands overlap, by at least 0.15 eV. The density of states at the Fermi level, averaged over about 0.1 eV, is 0.05 per eV per atom."]}, "run_times": {"this_calculation": ["VASP, SCAN single point, 3 runs (12 atoms, light settings): from 3.5 min (5×5×5 k-mesh) to 11 min (5×5×5 k-mesh, spin-polarised) on 4 vCPUs, summing to 18 min.", "VASP, SCAN single point (12 atoms, 250 k-points): 4.5 min on 16 vCPUs (Intel Xeon).", "The learned potential PET-OMat, finite-difference Hessian to precondition DFT's relaxation (12 atoms): 8 s on 4 vCPUs (AMD EPYC).", "VASP, SCAN relaxation (12 atoms, 5×5×5 k-mesh, 3 steps): 4.0 min on 16 vCPUs (AMD EPYC).", "VASP, SCAN single point with band energies (12 atoms, 250 k-points, bands at 135 k-points): 17 min on 16 vCPUs (AMD EPYC).", "Together these used 8.1 vCPU-hours."]}}